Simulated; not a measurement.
{"step": "SiH2Cl2* → SiH2Cl* + Cl*", "covered_by": "CH3*, 12 in the cell, or 7.9 a nm²", "face": "TaSi₂(10-12)", "about": "Part of a network of reactions for the thermal atomic layer deposition of TaSi2 on itself. The slab was cut from the crystal at rev-vdW-DF2's lattice (a = 4.800, c = 6.586 Å), and is 7.6 Å thick, with its lowest 52% of atoms held and Si outermost. In rev-vdW-DF2 it had the lowest surface energy of 24 endings of 6 low-index faces that aren't polar, each in its smallest cell, at chemical potentials midway between those of the film's equilibria with its two neighbouring solids. In rev-vdW-DF2's tests of this slab with Cl, CO and an adatom, a finer k-mesh than the energies' moved an energy of adsorption by up to 0.009 eV (0.6%), a wider cell (where the site was the same) by 0.01 eV (0.7%), and more held layers by 0.06 eV (3.8%), where the percentages are of those energies' mean size.", "method": "Plane-wave PAW DFT in our DFT code. rev-vdW-DF2 made the structures and vibrations, from starts that learned potentials proposed, and r²SCAN+rVV10, optB88-vdW and RPBE are single points on those structures. optB88-vdW is close kin to rev-vdW-DF2, so their agreement shows little. RPBE has no dispersion, so it binds large fragments too weakly, to the slab and to each other. A star marks what is adsorbed. Energies are electronic, with no zero-point energy unless they say so. PET-MAD ran with D3 dispersion. The slab is Ta27Si60, with its lowest 45 atoms held, in a cell of 1.53 nm² by 27.5 Å, with a dipole correction. Its k-mesh is 2×2 shifted for structures and 3×3 shifted for energies, which are extrapolated from a Gaussian smearing of 0.2 eV. Each energy had a search for lower electronic states. rev-vdW-DF2's also tested for a magnet, and the other methods have spin only where it found one. In a bond or a structure the slab's atoms are marked (s) and the layer's (l), and z is from the slab's highest atom under the layer alone. Atoms count as bonded within 1.22 times the sum of their covalent radii plus 0.1 Å, and hollows of different stacking aren't told apart. Wavenumbers are with the slab held still, so by the reduced mass the stretch of a bond to one of its atoms is too low, by up to about half where that atom is much the lighter. The layer is held still too, so the stretch of a heavy atom's bond to one of its light atoms can be several times too low. The layer's copies are spectators, and whatever the equation names is added to them. Every structure has that same count, which stay whole on the slab but are arranged anew, and its energy is taken against the layer alone, as its own search arranged it, which needn't be the lowest way. What is added can squeeze the spectators into the rest of a small cell, which can cost more than on a wide face at this coverage. Only a metal atom that is added, bare or in a complex, may bond to spectators, and not if one of its ligands is their like. Any other bond to one counts as another species, and so as another step. Whether such a layer would form, or last at a process's temperature, isn't tested here. Each reactant and product is at its lowest found, in a cell of its own with the whole layer. But SiH2Cl2* was sought by landing the free molecule, so a lower form may lie behind a barrier. A path may pass through such a form, and the values still count from the given one.", "the_layer_alone_in_rev-vdW-DF2": {"copies_by_their_bonds": {"C to 1 Si": 7, "C to 1 Si and 1 Ta; H to 1 Ta": 3, "C to 1 Ta": 2}, "it_rebuilds_the_face": "It moves atoms of the slab by up to about 1.1 Å."}, "search": "The learned potential PET-MAD began 18 scans and 40 guesses with the bonds half made, tried tops in 96 further arrangements of the spectators, and refined the lowest. DFT tried 2 of its lowest paths, and a lower one may exist. Moves between sites, of the spectators too, are taken to be faster than the step.", "known_errors": ["Against 15 barriers of small molecules on Ru, Rh, Ir and NiAl, derived from measurements (three are those of functionals that match molecular beams, one of them RPBE), the mean absolute error was 0.41 eV (46% of the mean size) in rev-vdW-DF2, 0.50 (55%) in r²SCAN+rVV10, 0.35 (39%) in optB88-vdW and 0.16 (18%) in RPBE. On average rev-vdW-DF2 put the 7 from the gas 0.56 eV (77%) too low, the 5 splittings on the surface 0.29 eV (31%) too low and the 3 recombinations 0.28 eV (22%) too high. In rev-vdW-DF2, 29 differences between them of over 0.2 eV (0.87 on average) were 58% off, and 86% had the right sign. So rev-vdW-DF2 missed our pass mark (0.2 eV and 25%, with differences under 50% off and 85% right in sign). RPBE met it. Trends between faces are barely tested. No measured case had a halogen, a precursor or a large ligand, or was on Mo or a silicide.", "That check is of clean faces. Among spectators only two values were checked, water's binding among O on Ru and CO's barrier to burning among O on Rh (with 0.44 of a layer, against the measured 0.5), and the mean absolute error was 0.18 eV (20% of the mean size) in rev-vdW-DF2, 0.33 (37%) in r²SCAN+rVV10, 0.18 (21%) in optB88-vdW and 0.27 (30%) in RPBE. These are too few for a pass.", "A lower arrangement may exist. A fragment that is no step's reactant has seldom had such a start.", "Of 161 random states and tops on covered faces, a search twice as long from another seed found one lower by over 0.1 eV for 29 (18%), by 1.12 eV at most, and only a higher one for 25. It found one for 1 of the 2 that had none.", "In 14 random cases with no spin in the narrower cells, VASP's r²SCAN+rVV10 gave the saddles' heights over their two ends within 0.008 eV of this program's on average (1.0% of their mean size), and 0.04 eV at worst."], "outcome": "On the lowest proposed path DFT found no saddle, and its start relaxed straight to the products. The top is no stationary point: DFT relaxed it with its reacting coordinates held where PET-MAD's path was highest, and with springs on any other bond within the adsorbate that was about to part.", "top_above_the_reactants_eV": {"covered": {"r²SCAN+rVV10": 2.33, "optB88-vdW": 2.45, "RPBE": 3.13}, "clean": {"rev-vdW-DF2": 0.25, "r²SCAN+rVV10": 0.23, "optB88-vdW": 0.29, "RPBE": 0.25}}, "top_above_the_free_molecule_eV": {"covered": {"r²SCAN+rVV10": 1.77, "optB88-vdW": 1.97, "RPBE": 3.5, "signs": "agree"}, "clean": {"rev-vdW-DF2": -0.63, "r²SCAN+rVV10": -0.68, "optB88-vdW": -0.44, "RPBE": 0.28}}, "top_above_the_products_eV": {"covered": {"r²SCAN+rVV10": 3.18, "optB88-vdW": 3.2, "RPBE": 3.0}, "clean": {"rev-vdW-DF2": 0.89, "r²SCAN+rVV10": 0.98, "optB88-vdW": 0.86, "RPBE": 0.75}}, "reaction_energy_eV": {"covered": {"rev-vdW-DF2": -0.88, "r²SCAN+rVV10": -0.84, "optB88-vdW": -0.75, "RPBE": 0.12, "range": "1.00 eV, 154% of their mean size (0.13 eV without RPBE)", "signs": "differ, but only by RPBE's"}, "clean": {"rev-vdW-DF2": -0.64, "r²SCAN+rVV10": -0.75, "optB88-vdW": -0.57, "RPBE": -0.5}}, "rates": {"about": "By transition-state theory, at kT/h over the highest in free energy of the top and the two sides, with no tunnelling, diffusion or count of equivalent paths. Where two fragments meet, a constant is per site, and is to be multiplied by both coverages. The adsorbate's atoms vibrate harmonically on a rigid slab, with imaginary modes and those under 50 cm⁻¹ raised to that, which understates the entropy of what is loosely bound. They leave out the layer's own vibrations and the entropy of its arrangements.", "°C": [200, 300, 400], "forward": {"rev-vdW-DF2_zero_point_change_to_the_top_eV": -0.03, "rev-vdW-DF2_prefactor_over_the_top_at_300_°C_per_s": "1.9e+10", "log10_rate_constant_per_s": {"rev-vdW-DF2": [-12.7, -8.7, -5.9], "r²SCAN+rVV10": [-14.3, -10.0, -7.0], "optB88-vdW": [-15.5, -11.0, -7.9], "RPBE": [-22.7, -17.0, -13.0], "range": [10.0, 8.3, 7.1], "range_without_RPBE": [2.8, 2.3, 2.0]}}, "backward": {"rev-vdW-DF2_zero_point_change_to_the_top_eV": 0.07, "rev-vdW-DF2_prefactor_over_the_top_at_300_°C_per_s": "1.2e+12", "log10_rate_constant_per_s": {"rev-vdW-DF2": [-21.3, -15.5, -11.4], "r²SCAN+rVV10": [-22.5, -16.5, -12.3], "optB88-vdW": [-22.7, -16.7, -12.5], "RPBE": [-20.6, -15.0, -11.0], "range": [2.1, 1.7, 1.5], "range_without_RPBE": [1.4, 1.2, 1.1]}}, "from_the_gas": {"about": "Of an ideal gas that is trapped at every collision, and then either leaves or takes this step, on 15 sites a nm². It assumes a free way to where the path begins, which may be a ready hole in the layer, so the real chance may be orders of magnitude lower.", "collisions_per_site_and_s_at_10_Pa": [8000.0, 7300.0, 6700.0], "log10_chance_per_collision_if_the_way_in_is_free": {"rev-vdW-DF2": [-25.0, -21.5, -19.1], "r²SCAN+rVV10": [-24.6, -21.2, -18.8], "optB88-vdW": [-26.8, -23.0, -20.3], "RPBE": [-43.0, -36.4, -31.7], "range_without_RPBE": [2.2, 1.5]}}}, "in_rev-vdW-DF2": {"apart": {"SiH2Cl2*": "it lies clear of the slab", "Cl*": "Cl to 1 Ta", "SiH2Cl*": "Si to 1 Si and 2 Ta; H to 1 Ta (×2)"}, "along_the_path": {"top": {"eV_against_the_top_on_the_structures_mesh": 0.0, "parting_Cl1–Si2_Å": 3.04, "bonded": "Cl to 1 Si; Si to 2 Si and 2 Ta; H to 1 Ta (×2)"}, "after": {"eV_against_the_top_on_the_structures_mesh": -0.77, "bonded": "Cl to 1 Si; Si to 2 Si and 2 Ta; H to 1 Ta; H to 1 Si and 1 Ta"}}, "at_the_top": {"bonds_to_the_slab_Å": {"Cl1–Si(s)": [2.19], "Si2–Si(s)": [2.44, 2.56], "Si2–Ta(s)": [2.6, 2.64], "H3–Ta(s)": [1.87], "H4–Ta(s)": [1.86]}, "own_bonds_Å": {"Si2–H3": 1.77, "Si2–H4": 1.64, "Si2–Cl5": 2.13}, "bader_charge_e": -1.33, "bader_charges_e": {"Cl1": -0.71, "Si2": 1.18, "H3": -0.5, "H4": -0.58, "Cl5": -0.72}, "work_function_eV": {"the_layer_alone": 3.86, "with_it": 4.04}, "wavenumbers_cm-1": "7 87 118 180 192 243 269 312 466 526 599 940 1532 1564 1580", "to_the_nearest_spectators_Å": ["H4–C(l) 2.33", "Cl1–H(l) 2.39", "H3–C(l) 2.54"], "structure_Å": "Cl1 0.00 0.00 1.27; Si2 2.96 -0.16 0.61; H3 3.32 1.57 0.49; H4 4.45 -0.80 0.85; Cl5 2.94 0.00 2.73; Si(s) 0.87 0.58 -0.66; Ta(s) 3.27 1.55 -1.37; Ta(s) 4.79 -1.19 -0.93; Si(s) 2.33 -2.39 -0.17; C(l) 6.59 -1.72 0.90; H(l) -1.86 1.50 1.42; C(l) 3.21 3.99 1.24"}}, "notes": ["SiH2Cl2* is bound differently on the clean face (Si to 1 Si and 2 Ta; H to 1 Ta (×2)), so the two faces' values are of unlike states.", "Past the top further bonds part, to give SiHCl* + Cl* + H*, so the path doesn't end at the equation's products.", "In RPBE the reactant lies above the free molecule at this structure, so barriers and rates from that state mean little there."], "doubts": ["Some of these results are doubtful; see the notes after them."], "notes_on_the_results": {"doubts": ["SiH2Cl2*, with the layer, moves an atom of the slab by about 1.68 Å, so it doesn't simply lie on the face as that was cut.", "In rev-vdW-DF2 2 of 5 starts of SiH2Cl2* didn't stay as they were. The lowest of those became SiHCl2* + H*, 0.34 eV above the given state, which may be short-lived.", "On PET-MAD 40 of 112 starts of SiH2Cl2* broke up, so it may split where it reaches the slab, as most of those starts put it in a ready hole in the layer. Its state is only the lowest that stayed whole.", "In rev-vdW-DF2 2 of 4 starts of SiH2Cl2* on the clean face didn't stay as they were. The lowest of those became SiHCl2* + H*, 0.06 eV above the given state, which may be short-lived.", "Cl*, with the layer, moves an atom of the slab by about 1.42 Å, so it doesn't simply lie on the face as that was cut.", "SiH2Cl*, with the layer, moves an atom of the slab by about 1.51 Å, so it doesn't simply lie on the face as that was cut.", "The top, with the layer, moves an atom of the slab by about 1.35 Å, so it doesn't simply lie on the face as that was cut."]}, "run_times": ["a search for a fragment's layers with the learned potential PET-MAD (167 atoms): 6,184 s on 16 vCPUs (AMD EPYC).", "anneals by molecular dynamics, and relaxations with a learned potential, and not DFT (135 atoms): 141 s on one shared H100.", "relaxations with a learned potential, and not DFT (135 atoms): 2 s on one shared H100.", "rev-vdW-DF2 relaxation of a slab in our DFT code, 5 runs (135 atoms): 178 to 1,010 s each on 16 vCPUs (AMD EPYC, Intel Xeon).", "rev-vdW-DF2 single point on a slab in our DFT code, with a search for lower electronic states, 4 runs (135 to 140 atoms): 101 to 1,307 s each on 16 vCPUs (AMD EPYC, Intel Xeon).", "a search for a fragment's poses with the learned potential PET-MAD (92 atoms): 640 s on 16 vCPUs (AMD EPYC).", "a search for a step's saddles with the learned potential PET-MAD, 2 runs (92 to 140 atoms): 1,084 to 3,169 s each on 16 vCPUs (AMD EPYC, Intel Xeon).", "a search for a fragment's poses among spectators with the learned potential PET-MAD (140 atoms): 2,129 s on 16 vCPUs (AMD EPYC).", "rev-vdW-DF2 search for a saddle and its ends in our DFT code, with the learned potential PET-MAD choosing the steps (140 atoms): 4,861 s on 16 vCPUs (Intel Xeon).", "r²SCAN+rVV10 single point on a slab in our DFT code, with a search for lower electronic states, 2 runs (135 to 140 atoms): 712 to 793 s each on 16 vCPUs (Intel Xeon).", "optB88-vdW single point on a slab in our DFT code, with a search for lower electronic states, 2 runs (135 to 140 atoms): 113 to 169 s each on 16 vCPUs (AMD EPYC, Intel Xeon).", "RPBE single point on a slab in our DFT code, with a search for lower electronic states, 2 runs (135 to 140 atoms): 111 to 263 s each on 16 vCPUs (Intel Xeon).", "rev-vdW-DF2 force constants of an adsorbate by finite differences in our DFT code (140 atoms): 607 s on 16 vCPUs (AMD EPYC)."]}